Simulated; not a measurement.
{"formula": "VMnSi4", "space_group": "C2/m", "property": "optical response and colour of a metal", "method": {"name": "r²SCAN", "program": "dft", "known_error": "In our tests on 21 metals, its reflectance near 633 nm missed the measured one by 4 percentage points in the median, but by 19 to 28 in copper, TiN and AuAl₂, and in an earlier test by 38 in VN."}, "notes": ["The spectrum is that of independent particles, without local fields or spin–orbit coupling. The free electrons' damping isn't calculated, but taken as 0.1 eV. The transitions between bands are smeared by 0.1 eV, and their lifetimes, which would smooth peaks and dips, are left out.", "A reflectance is a flat surface's at normal incidence, and the colour is that of its mirror reflection in daylight. They and ε are means over polarisations. The film is free-standing and has that mean ε, and the sunlight is AM1.5G. The sphere is far smaller than the wavelength, and a value for a range is a mean over photon energy.", "These are the figures of the magnetic order that is given, and can change much with that order. The plasma energy and colour can be far off if the moments are false.", "The lowest plasmon is taken as the first energy at which ε₁ rises through zero with an ε₂ under 2, or under 5 if that zero is sharp. The strongest peak of energy loss can lie far higher. Over 8 eV ε₁ often grazes zero, so the plasmon can be many eV wide, and another zero could have counted. Its energy hasn't been tested against measurement.", "The remaining notes are on the crystal's structure and ground state.", "r²SCAN can give a metal moments that are too large, or that the real one lacks, and can choose the wrong order."], "values": {"unscreened_plasma_energy_of_free_electrons_eV": 3.04, "least_unscreened_plasma_energy_over_polarisations_eV": 2.55, "polarisation_of_plasmon_and_onset": "in the direction in which the crystal conducts best", "lowest_plasmon_eV": 21.44, "interband_onset_eV": null, "reflectance_percent": {"450 nm": 47, "550 nm": 46, "633 nm": 44, "650 nm": 43}, "permittivity_at_633_nm": {"ε1": 19, "ε2": 12}, "interband_ε2": {"0.5 eV": 19, "0.75 eV": 17, "1 eV": 12, "1.25 eV": 11, "1.5 eV": 12, "2 eV": 12, "3 eV": 17, "5 eV": 27}, "colour_CIELAB": {"L*": 73, "a*": -1, "b*": -2, "C*": 2}, "sunlight_absorbed_by_an_opaque_piece_percent": 55, "daylight_through_a_10_nm_film_percent": 25, "width_of_hyperbolic_range_eV": 0.0, "absorption_of_a_small_sphere_in_water_um2_per_um3": {"400 to 700 nm": 5.4, "700 to 1350 nm": 3.5}, "mean_interband_ε2_from_800_to_2500_nm": 14}, "structure": {"cell": {"a": 8.112, "b": 3.128, "c": 6.086, "beta": 112.01}, "sites": [["V", "2a", 0, 0, 0], ["Mn", "2c", 0, 0, 0.5], ["Si", "4i", 0.3349, 0, 0.1721], ["Si", "4i", 0.3381, 0, 0.6649]], "relaxed_in": "r²SCAN", "starting_structure": "a calculated one from the Alexandria database"}, "ground_state": {"method": "r²SCAN", "program": "dft", "energy_above_hull_meV_per_atom": 39, "magnetic_order": "ferromagnetic"}, "notes_on_the_results": {"notes": ["The free electrons' plasma energy is 3.04 eV (3.6 along b, 2.9 at 25° from c and 2.6 at 47° from a). The plasmon is given for light polarised in the direction in which the crystal conducts best. That polarisation's ε₁ first rises through zero at 0.75 eV, but with an ε₂ of 19 that is too damped to count as a plasmon. The lowest zero that is sharp, or has little loss, is the plasmon at 21.44 eV.", "Up to 8 eV, the mean ε₂ of the transitions between bands has a local peak of 27 at 4.8 eV. For light polarised in the direction in which the crystal conducts best, the ε₂ of the transitions between bands is already over 1 at 0.3 eV, the lowest energy that is looked at, so no onset is given. A clear window, in which it stays under 1 just above the plasmon, is looked for only where the plasmon lies under 5 eV.", "At 633 nm, depending on the polarisation, the reflectance runs from 42 to 47%, a contrast of 6 points by the unrounded values.", "The absorption of a small sphere of it in water has no strong, clear peak between 0.5 and 5 eV, but rises to 19 μm² per μm³ by 5 eV. The sphere's plasmon needs ε₁ near −3.5 and a small ε₂.", "From 4.97 eV to 5.60 eV, ε₁ is negative for one polarisation and positive for another, and that is the widest of several such stretches. But to count as hyperbolic it has to be larger in size than ε₂ in both, and no such range is 0.05 eV wide. Within that stretch it comes nearest at 5.35 eV, where ε is −6.4 + 27i along b and 6.1 + 26i nearly perpendicular to the bc plane."]}, "run_times": {"this_property": ["r²SCAN single point with independent-particle optics (6 atoms, 1,440 k-points, 720-point k-mesh for the optics, 57 bands, k·p interpolation between the k-points, spin-polarised): 32 s on 16 vCPUs (AMD EPYC)."]}}